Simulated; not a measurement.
{"step": "NbI5* + H* → NbI4* + HI*", "covered_by": "H*, 15 in the cell, or 9.8 a nm²", "face": "NbSi₂(10-12)", "about": "Part of a network of reactions for the thermal atomic layer deposition of NbSi2 on itself. The slab was cut from the crystal at rev-vdW-DF2's lattice (a = 4.810, c = 6.607 Å), and is 7.6 Å thick, with its lowest 52% of atoms held and Si outermost. In rev-vdW-DF2 it had the lowest surface energy, by only 1 to 3%, of 24 endings of 6 low-index faces that aren't polar, each in its smallest cell, at chemical potentials midway between those of the film's equilibria with its two neighbouring solids. In rev-vdW-DF2's tests of this slab with Cl, CO and an adatom, a finer k-mesh than the energies' moved an energy of adsorption by up to 0.006 eV (0.5%), a wider cell (where the site was the same) by 0.01 eV (1.0%), and more held layers by 0.03 eV (2.5%), where the percentages are of those energies' mean size.", "method": "Plane-wave PAW DFT in our DFT code. rev-vdW-DF2 made the structures and vibrations, from starts that learned potentials proposed, and r²SCAN+rVV10, optB88-vdW and RPBE are single points on those structures. optB88-vdW is close kin to rev-vdW-DF2, so their agreement shows little. RPBE has no dispersion, so it binds large fragments too weakly, to the slab and to each other. A star marks what is adsorbed. Energies are electronic, with no zero-point energy unless they say so. PET-MAD ran with D3 dispersion. The slab is Nb27Si60, with its lowest 45 atoms held, in a cell of 1.53 nm² by 25 Å, with a dipole correction. Its k-mesh is 2×2 shifted for structures and 3×3 shifted for energies, which are extrapolated from a Gaussian smearing of 0.2 eV. Each energy had a search for lower electronic states. rev-vdW-DF2's also tested for a magnet, and the other methods have spin only where it found one. In a bond or a structure the slab's atoms are marked (s) and the layer's (l), and z is from the slab's highest atom under the layer alone. Atoms count as bonded within 1.22 times the sum of their covalent radii plus 0.1 Å, and hollows of different stacking aren't told apart. Wavenumbers are with the slab held still, so by the reduced mass the stretch of a bond to one of its atoms is too low, by up to about half where that atom is much the lighter. The layer is held still too, so the stretch of a heavy atom's bond to one of its light atoms can be several times too low. The layer's copies are spectators, and whatever the equation names is added to them. Every structure has that same count, which stay whole on the slab but are arranged anew, and its energy is taken against the layer alone, as its own search arranged it, which needn't be the lowest way. What is added can squeeze the spectators into the rest of a small cell, which can cost more than on a wide face at this coverage. Only a metal atom that is added, bare or in a complex, may bond to spectators, and not if one of its ligands is their like. Any other bond to one counts as another species, and so as another step. Whether such a layer would form, or last at a process's temperature, isn't tested here. Each reactant and product is at its lowest found, in a cell of its own with the whole layer. But NbI5* was sought by landing the free molecule, so a lower form may lie behind a barrier. A path may pass through such a form, and the values still count from the given one.", "the_layer_alone_in_rev-vdW-DF2": {"copies_by_their_bonds": {"H to 1 Nb and 1 Si": 12, "H to 1 Si": 3}}, "search": "The learned potential PET-MAD began 18 scans and 40 guesses with the bonds half made, tried tops in 64 further arrangements of the spectators, and refined the lowest. DFT tried 3 of its lowest paths, and a lower one may exist. Moves between sites, of the spectators too, are taken to be faster than the step.", "known_errors": ["Against 15 barriers of small molecules on Ru, Rh, Ir and NiAl, derived from measurements (three are those of functionals that match molecular beams, one of them RPBE), the mean absolute error was 0.41 eV (46% of the mean size) in rev-vdW-DF2, 0.50 (55%) in r²SCAN+rVV10, 0.35 (39%) in optB88-vdW and 0.16 (18%) in RPBE. On average rev-vdW-DF2 put the 7 from the gas 0.56 eV (77%) too low, the 5 splittings on the surface 0.29 eV (31%) too low and the 3 recombinations 0.28 eV (22%) too high. In rev-vdW-DF2, 29 differences between them of over 0.2 eV (0.87 on average) were 58% off, and 86% had the right sign. So rev-vdW-DF2 missed our pass mark (0.2 eV and 25%, with differences under 50% off and 85% right in sign). RPBE met it. Trends between faces are barely tested. No measured case had a halogen, a precursor or a large ligand, or was on Mo or a silicide.", "In all 26 whole reactions that were checked against tabulated enthalpies (of metal halides, carbonyls and RuO₄), all four methods put the way from the gaseous precursor to the film too far uphill, by a mean 1.6 to 1.9 eV a molecule (47% to 57% of the mean size). Their spread doesn't show this error, and how it's shared among the steps is unknown.", "That check is of clean faces. Among spectators only two values were checked, water's binding among O on Ru and CO's barrier to burning among O on Rh (with 0.44 of a layer, against the measured 0.5), and the mean absolute error was 0.18 eV (20% of the mean size) in rev-vdW-DF2, 0.33 (37%) in r²SCAN+rVV10, 0.18 (21%) in optB88-vdW and 0.27 (30%) in RPBE. These are too few for a pass.", "A lower arrangement may exist. A fragment that is no step's reactant has seldom had such a start.", "Of 161 random states and tops on covered faces, a search twice as long from another seed found one lower by over 0.1 eV for 29 (18%), by 1.12 eV at most, and only a higher one for 25. It found one for 1 of the 2 that had none.", "In 14 random cases with no spin in the narrower cells, VASP's r²SCAN+rVV10 gave the saddles' heights over their two ends within 0.008 eV of this program's on average (1.0% of their mean size), and 0.04 eV at worst."], "outcome": "The top is a saddle that was converged on DFT's forces, with a negative curvature along its mode. DFT relaxations from its two sides gave the structures before and after it. Those could stop at 0.05 eV/Å, so either may be a shelf and no true minimum.", "top_above_the_reactants_eV": {"covered": {"rev-vdW-DF2": 1.8, "r²SCAN+rVV10": 1.83, "optB88-vdW": 1.83, "RPBE": 1.58, "range": "0.25 eV, 14% of their mean size (0.03 eV without RPBE)"}, "clean": {"rev-vdW-DF2": 1.39, "r²SCAN+rVV10": 1.46, "optB88-vdW": 1.37, "RPBE": 1.47}}, "rise_of_the_top_from_the_clean_face_eV": {"rev-vdW-DF2": 1.79, "r²SCAN+rVV10": 2.03, "optB88-vdW": 1.71, "RPBE": 1.82, "range": "0.32 eV, 17% of their mean size (0.32 eV without RPBE)", "signs": "agree"}, "rates": {"about": "By transition-state theory, at kT/h over the highest in free energy of the top and the two sides, with no tunnelling, diffusion or count of equivalent paths. Where two fragments meet, a constant is per site, and is to be multiplied by both coverages. The adsorbate's atoms vibrate harmonically on a rigid slab, with imaginary modes and those under 50 cm⁻¹ raised to that, which understates the entropy of what is loosely bound. They leave out the layer's own vibrations and the entropy of its arrangements. The products apart have no energy here, so no rise to them is counted.", "°C": [200, 300, 400], "forward": {"rev-vdW-DF2_zero_point_change_to_the_top_eV": -0.05, "rev-vdW-DF2_prefactor_over_the_top_at_300_°C_per_s": "1.8e+13", "log10_rate_constant_per_s": {"rev-vdW-DF2": [-5.5, -2.1, 0.2], "r²SCAN+rVV10": [-5.8, -2.4, -0.1], "optB88-vdW": [-5.8, -2.4, -0.1], "RPBE": [-3.2, -0.3, 1.8], "range": [2.6, 2.1, 1.9], "range_without_RPBE": [0.3, 0.3, 0.3]}}}, "in_rev-vdW-DF2": {"apart": {"NbI5*": "Nb to 1 Nb and 2 Si; I to 1 Si; I to 2 Nb and 1 Si; I to 1 Nb (×2)", "H*": "H to 1 Nb and 1 Si"}, "along_the_path": {"before": {"eV_against_the_top_on_the_structures_mesh": -0.25, "parting_Nb1–I2_Å": 2.93, "forming_I2–H7_Å": 2.15, "bonded": "Nb to 1 Nb and 2 Si; I to 2 Nb and 1 Si; I to 1 Nb (×2); H to 1 Si"}, "top": {"eV_against_the_top_on_the_structures_mesh": 0.0, "parting_Nb1–I2_Å": 4.74, "forming_I2–H7_Å": 1.67, "bonded": "Nb to 3 Nb and 2 Si; I to 2 Nb and 1 Si; I to 1 Nb (×2)"}, "after": {"eV_against_the_top_on_the_structures_mesh": -0.11, "parting_Nb1–I2_Å": 6.75, "forming_I2–H7_Å": 1.65, "bonded": "Nb to 3 Nb and 2 Si; I to 2 Nb and 1 Si; I to 1 Nb (×2)"}}, "at_the_top": {"bonds_to_the_slab_Å": {"Nb1–Si(s)": [2.49, 2.5], "Nb1–Nb(s)": [3.44, 3.48, 3.55], "I3–Nb(s)": [2.94, 3.13], "I3–Si(s)": [2.96], "I4–Nb(s)": [2.95], "I5–Nb(s)": [2.99]}, "own_bonds_Å": {"Nb1–I3": 3.07, "Nb1–I4": 2.86, "Nb1–I5": 2.97, "Nb1–I6": 2.75, "I2–H7": 1.67}, "bader_charge_e": -0.42, "bader_charges_e": {"Nb1": 1.13, "I2": -0.01, "I3": -0.33, "I4": -0.36, "I5": -0.36, "I6": -0.43, "H7": -0.07}, "work_function_eV": {"the_layer_alone": 4.55, "with_it": 5.02}, "wavenumbers_cm-1": "17i 28 31 37 48 53 60 68 72 78 88 100 104 110 114 161 181 188 213 336 1818", "to_the_nearest_spectators_Å": ["I5–H(l) 2.56", "I5–H(l) 2.90", "I4–H(l) 2.95"], "structure_Å": "Nb1 0.00 0.00 1.27; I2 -4.11 1.60 3.02; I3 -1.85 -2.44 1.43; I4 2.74 -0.09 2.08; I5 0.33 2.91 1.77; I6 -0.62 -0.03 3.95; H7 -4.54 2.17 1.52; Nb(s) 1.24 2.40 -1.04; Nb(s) -2.02 -1.22 -1.24; Nb(s) 2.72 -0.57 -0.83; Si(s) -1.20 1.25 -0.54; Si(s) 0.50 -1.88 -0.28; Nb(s) -0.62 -4.13 -0.91; H(l) 2.46 2.65 0.38; H(l) -1.93 2.64 -0.02; H(l) 3.16 -2.18 0.04"}}, "doubts": ["Some of these results are doubtful; see the notes after them."], "notes_on_the_results": {"doubts": ["NbI5*, with the layer, moves an atom of the slab by about 1.35 Å, so it doesn't simply lie on the face as that was cut.", "In rev-vdW-DF2 3 of 6 starts of NbI5* on the clean face didn't stay as they were. The lowest of those became NbI3* + 2 I*, 0.77 eV below the given state, which may be short-lived.", "On PET-MAD 36 of 112 starts of NbI5* on the clean face broke up, so it may split as it lands. Its state is only the lowest that stayed whole.", "The top, with the layer, moves an atom of the slab by about 0.92 Å, so it doesn't simply lie on the face as that was cut."]}, "run_times": ["a search for a fragment's layers with the learned potential PET-MAD (123 atoms): 2,771 s on 16 vCPUs (AMD EPYC).", "anneals by molecular dynamics, and relaxations with a learned potential, and not DFT (102 atoms): 114 s on one shared H100.", "relaxations with a learned potential, and not DFT (102 atoms): 1 s on one shared H100.", "rev-vdW-DF2 relaxation of a slab in our DFT code, 5 runs (102 atoms): 50 to 142 s each on 16 vCPUs (AMD EPYC, Intel Xeon).", "rev-vdW-DF2 single point on a slab in our DFT code, with a search for lower electronic states, 4 runs (102 to 109 atoms): 20 to 334 s each on 16 vCPUs (AMD EPYC).", "a search for a fragment's poses with the learned potential PET-MAD (93 atoms): 840 s on 16 vCPUs (AMD EPYC).", "a search for a step's saddles with the learned potential PET-MAD, 2 runs (94 to 109 atoms): 2,427 to 4,518 s each on 16 vCPUs (AMD EPYC).", "a search for a fragment's poses among spectators with the learned potential PET-MAD (108 atoms): 1,170 s on 16 vCPUs (Intel Xeon).", "rev-vdW-DF2 search for a saddle and its ends in our DFT code, with the learned potential PET-MAD choosing the steps (109 atoms): 5,866 s on 16 vCPUs (Intel Xeon).", "r²SCAN+rVV10 single point on a slab in our DFT code, with a search for lower electronic states, 2 runs (102 to 109 atoms): 203 to 243 s each on 16 vCPUs (AMD EPYC, Intel Xeon).", "optB88-vdW single point on a slab in our DFT code, with a search for lower electronic states, 2 runs (102 to 109 atoms): 44 to 112 s each on 16 vCPUs (AMD EPYC, Intel Xeon).", "RPBE single point on a slab in our DFT code, with a search for lower electronic states, 2 runs (102 to 109 atoms): 34 to 77 s each on 16 vCPUs (AMD EPYC, Intel Xeon).", "rev-vdW-DF2 force constants of an adsorbate by finite differences in our DFT code, 2 runs (109 atoms): 294 to 958 s each on 16 vCPUs (Intel Xeon)."]}